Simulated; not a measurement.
{"formula": "NdPdSn", "space_group": "P-62m", "property": "electric field gradients and quadrupole couplings", "method": {"name": "r²SCAN", "program": "our DFT code", "known_error": "In our tests on 74 crystals, 83 quadrupole couplings of various elements lay typically 10% from the measured ones, and within 25% four times in five, though small ones can be far off."}, "notes": ["The gradients are for atoms at rest. Vzz is the tensor's principal value of largest size. A coupling is the size of eQVzz/h, for the isotope's tabulated quadrupole moment Q (Stone, IAEA, INDC(NDS)-0833, 2021). A site's number counts its element's sites in the structure's order.", "Spin–orbit coupling is left out, which can move the gradients at and beside Sn. In our tests it moved some heavy elements' by next to nothing, and Bi's in Bi₂Se₃ by over half.", "In our tests on five metals of lanthanides with 4f in the core, each relaxed in both codes, our DFT code's and VASP's gradients at atoms other than the lanthanide and Pt differed by up to a quarter, and small ones and their asymmetries by more.", "Any hyperfine field from the 4f moments of Nd is left out.", "The remaining notes are on the crystal's structure and ground state.", "Nd is calculated as trivalent, with its 4f electrons held in the core, so their moment and levels are left out. Its PAW file is pslibrary's, regenerated with an added f projector that was set by agreement with VASP.", "The ground state's values with spin–orbit coupling are our DFT code's without it, plus the changes that VASP finds in r²SCAN, since our DFT code can't add it with our PAW files that hold 4f electrons in the core."], "caution": "Some of these results are doubtful; see the notes after them.", "values": {"sites": {"Nd": {"Vzz_1e21_V_per_m2": null}, "Pd1": {"Vzz_1e21_V_per_m2": 1.23, "asymmetry": 0.0, "Vzz_axis": "along c", "isotope": "105Pd", "quadrupole_coupling_size_MHz": 19.6, "highest_NQR_line_MHz": 5.88}, "Pd2": {"Vzz_1e21_V_per_m2": 13.4, "asymmetry": 0.0, "Vzz_axis": "along c", "isotope": "105Pd", "quadrupole_coupling_size_MHz": 214, "highest_NQR_line_MHz": 64.3}, "Sn": {"Vzz_1e21_V_per_m2": 9.75, "asymmetry": 0.29}}}, "structure": {"cell": {"a": 7.618, "c": 4.128}, "sites": [["Nd", "3f", 0.4117, 0, 0], ["Pd", "1a", 0, 0, 0], ["Pd", "2d", "1/3", "2/3", 0.5], ["Sn", "3g", 0.7491, 0, 0.5]], "relaxed_in": "r²SCAN", "starting_structure": "a calculated one from the Materials Project"}, "ground_state": {"method": "r²SCAN", "program": "our DFT code", "energy_above_hull_meV_per_atom": 0, "magnetic_order_without_4f_moments": "none"}, "notes_on_the_results": {"notes": ["In 10²¹ V/m², Vzz comes out as +1.87 (asymmetry 0.98) at Nd. That isn't given as a value, since the 4f electrons are frozen as a round shell, which leaves out their own gradient.", "By Löwdin's projections, Pd1's d orbitals hold 9.27 electrons, and dxy + dx²−y² − (dxz + dyz)/2 − dz² is +0.07, with z along the axis of Vzz; Pd2's d orbitals hold 9.32 electrons, and dxy + dx²−y² − (dxz + dyz)/2 − dz² is +0.02, with z along the axis of Vzz. These counts move charge from anions to cations, so they compare only between sites with like neighbours, and to about 0.03 electron. A positive imbalance makes Vzz more positive, but uneven p orbitals, which aren't counted, often outweigh it.", "The gradient at Pd1 and Pd2 is what is left of large parts that cancel. In our repeats of gradients over 0.3 × 10²¹ V/m² that passed our other checks, our DFT code's and VASP's sizes differed by over a quarter at 3 of 36 sites of Pd and 12 of 55 of Pt.", "At Sn, a coarser mesh of k-points may change the gradient by up to a quarter, or by 0.04 × 10²¹ V/m² where it is small.", "Where the asymmetry is near 1, Vzz's sign and axis say little."]}, "run_times": {"this_property": ["Our DFT code, r²SCAN single point with electric field gradients (9 atoms, 2,420 k-points): 28 s on 16 vCPUs (AMD EPYC).", "Our DFT code, r²SCAN single point with electric field gradients (9 atoms, 1,296 k-points): 51 s on 4 vCPUs (AMD EPYC).", "Our DFT code, r²SCAN single point (9 atoms, 588 k-points): 41 s on 4 vCPUs (AMD EPYC).", "Together these used 14 vCPU-minutes."]}}